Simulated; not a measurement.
{"formula": "Li2CdSiS4", "space_group": "Pmn2_1", "property": "point defect", "of": {"defect": "Li vacancy"}, "method": {"name": "DD-RSH-CAM supercell at one k-point, with the atoms held where r²SCAN left them after a search in PBEsol, and corrected for its size", "program": "VASP 6.6.1, with our DFT code for the band gap and the permittivities, and pydefect 0.10.1 for the correction"}, "notes": ["Charges from +3 to −1 were calculated, in a supercell of 64 atoms whose images lie 12.0 Å apart. There, at one mean-value k-point, away from Γ, VASP relaxed 15 defect structures with PBEsol, and then, with r²SCAN, the best at each charge that the defect held. A relaxation stops, often at its first step in the second functional, once it is predicted to gain under 4 meV more in the first or 8 meV in the second, and that gain is counted. One that runs out of steps may have up to 50 meV left. The size correction (after Kumagai and Oba) uses a static permittivity of 6.3 to 8.1 by axis.", "VASP then ran DD-RSH-CAM on four of the defect's structures and on the perfect cell, with the atoms held. Those are the states that were stable in r²SCAN or might become so, and the hybrid hasn't tested any other charge. The valence-band top is the perfect cell's highest level, moved by r²SCAN's step from its k-point to the true top, and the gap of 4.8 eV is DD-RSH-CAM's by our DFT code. DD-RSH-CAM's share of exact exchange falls from 100% at short range to 23% at long range, which is the inverse of the crystal's electronic permittivity, and is half way between at 0.4 Å.", "Only the nearest neighbours are listed, so longer bonds may be left out.", "The remaining notes are on the crystal's structure and ground state.", "The gap in r²SCAN is typically 20 to 30% too narrow, by our tests."], "caution": "Some of these results are doubtful; see the notes after them.", "values": {"host_band_gap_eV": 4.77, "stable_charges": [1, -1], "further_charges_may_be_stable": true, "transition_levels": [{"charges": "+1/-1", "above_valence_band_eV": 1.45, "below_conduction_band_eV": 3.31}]}, "structure": {"cell": {"a": 7.662, "b": 6.801, "c": 6.342}, "sites": [["Li", "4b", 0.2457, 0.1702, 0], ["Cd", "2a", 0, 0.3554, 0.4998], ["Si", "2a", 0, 0.6756, 1.0006], ["S", "2a", 0, 0.3761, 0.903], ["S", "2a", 0, 0.6947, 0.3361], ["S", "4b", 0.223, 0.8282, 0.8825]], "relaxed_in": "r²SCAN", "starting_structure": "a calculated one from the Open Quantum Materials Database"}, "ground_state": {"method": "r²SCAN", "program": "our DFT code", "energy_above_hull_meV_per_atom": 0, "magnetic_order": "none"}, "notes_on_the_results": {"notes": ["As the Fermi level rises through the gap, the defect's charge goes from +1 to −1. (+1/−1) lies 1.45 eV above the valence-band top and 3.31 eV below the conduction-band bottom. It takes more than one electron at once (negative U), and there the charge 0 lies 0.27 eV higher.", "Counting from the valence-band top, the study from r²SCAN's energies, in HSE06's gap of 3.9 eV, has (+1/0) unsettled at 0.66 eV; (0/−1) at 1.08 eV. That puts (0/−1) 2.78 eV below HSE06's conduction-band bottom. That study's energy at a charge of 0 isn't plain r²SCAN's, whose self-interaction tends to spread a carrier. The trapped hole's energy is taken from its orbital, as calculated in the same structure without that carrier.", "At a charge of −1, its 4 nearest S (at first 2.39 to 2.45 Å away) move about 0.1 Å inwards. At a charge of +1, one S atom nearby moves 1.0 Å, and then has 1 S at 2.12 Å and 1 Si at 2.30 Å, while one other S atom moves 0.8 Å.", "With self-interaction taken out, the study in r²SCAN traps a hole 1.08 eV from the valence-band top, at a charge of 0. Methods can differ by half an eV or more on such a carrier, even on one structure.", "The study in r²SCAN has these doubts, which the hybrid hasn't tested. With the Fermi level at the valence-band top, Cd on Li's site and a distant vacancy of Cd together cost 1.4 eV less, so there this vacancy may turn into such a pair. With the Fermi level at the valence-band top, Si on Li's site and a distant vacancy of Si together cost 1.9 eV less, so there this vacancy may turn into such a pair."], "on_the_method": {"known_error": "This sort of defect wasn't checked systematically, but donors' levels deeper than 0.1 eV were 0.4 eV from measured ones on average, and anion vacancies' 0.2 eV."}}, "run_times": {"this_property": ["Our DFT code, r²SCAN DFPT permittivity and Born charges with their ground state (16 atoms, 36 k-points, further k-points of its own for the field's response): 35 s on 16 vCPUs (AMD EPYC).", "Our DFT code, RPA@r²SCAN dielectric matrix at one q-point with its ground state (16 atoms, 2 k-points, 1,379 empty bands, 150 eV screening cutoff): 84 s on 16 vCPUs (Intel Xeon).", "Our DFT code, DD-RSH-CAM single point (16 atoms, 3×3×3 k-mesh): 30 s on 16 vCPUs (AMD EPYC).", "Our DFT code, DD-RSH-CAM's screened stand-in single point with band energies (16 atoms, 3×3×3 k-mesh, bands at 2 k-points): 76 s on 16 vCPUs (Intel Xeon).", "Our DFT code, r²SCAN single point (16 atoms, 36 k-points): 9 s on 4 vCPUs (AMD EPYC 9R45).", "Our DFT code, HSE06 single point with band energies (16 atoms, 3×3×3 k-mesh, bands at 2 k-points): 56 s on 16 vCPUs (AMD EPYC).", "Our DFT code, r²SCAN single point with band energies (16 atoms, 64 k-points, bands at 4 k-points): 23 s on 4 vCPUs (AMD EPYC).", "Our DFT code, r²SCAN DFPT Γ-point phonons, permittivity and Born charges with their ground state (16 atoms, 36 k-points, further k-points of its own for the field's response): 6 s on one H100 GPU.", "pydefect, finite-size charge corrections, 26 runs: 1 to 4 s each on 4 vCPUs, summing to 58 s.", "Its runs, timed or not, include those on the perfect crystal, and the semilocal search for the defect's structures."]}}